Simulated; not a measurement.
{"material": "WSSe (S–W–Se from the bottom) on WSSe (Se–W–S from the bottom), parallel, under a vertical pressure of 4 GPa", "series": ["WSSe (S–W–Se from the bottom) on WSSe (Se–W–S from the bottom), parallel: the vertical pressure changes"], "method": "Plane-wave PAW DFT in VASP, with static nuclei and a dipole correction, for a free-standing stack. It's relaxed in r²SCAN+rVV10 at 380 eV and 12×12 k-points, and again in each of rev-vdW-DF2, optB86b-vdW and LDA, on that method's own lattice. The lattice is the lone layer's. HSE06-D3(BJ) gives single points on the r²SCAN+rVV10 structures, at 350 eV and 9×9 k-points. Levels are generalised Kohn–Sham ones, on the mesh and the lines of symmetry, or for HSE06 on its mesh and at the main method's edges and valleys. Spin–orbit coupling is left out unless it's named, and starts with spin were tried in r²SCAN+rVV10. Each layer's type of structure is assumed, and it may never have been made in that form. The whole upper layer is shifted along the cell's long diagonal, and at each shift only its mean place in the plane is held. Each stacking keeps its symmetry, which in the hollows is threefold. Barriers and stresses are read from a Fourier series through those energies and slopes. The pressure is a constant force on the outermost atoms, whose work the energies include. Real bilayers switch by moving their walls, so the barrier gives no coercive field. The FFT grids are set by hand, so that compared runs share them, and VASP warns wherever one is under its accurate size.", "definitions": "In the eclipsed stacking the facing anions lie over each other, and the hollow ones are a third and two thirds of the cell's long diagonal from it. A stacking's letters are its planes' sites from the bottom, with capitals for the anions and a space between layers. Two layers are parallel if the sites run the same way from the first plane of each to its second. The binding energy is against the layers alone on the same lattice, per area of one interface, and a spacing is between the facing planes of atoms. The potential's step is the electrostatic potential in the vacuum above less that below, and so is positive where the dipole points up. An electron's vacuum level is that much higher below than above. The polarisation is the dipole per area, which is ε₀ times the step. The moved electrons are those that cross the middle of a gap as the layers are put together.", "known_errors": ["Against measurements, r²SCAN+rVV10's mean absolute error, as a share of their mean, is 16% for the steps of BN's and four dichalcogenides' parallel stacks of 2 to 6 layers (chiefly Wang et al., arXiv:2108.07659, and Cao et al., arXiv:2407.20303; 14 values, mostly too low; 18% in changes between like cases, with 13 of 16 the right way; mark met); 2.8% for a BN bilayer's steps up to 1.7 GPa (arXiv:2609.30491; 5 values, mostly too high; 13% in changes between like cases, with 10 of 10 the right way; mark met); 6% for the splittings at K between the layers of WSe₂ (2 values; 36% in changes between like cases, with 1 of 1 the right way; mark met); 7% for bilayers' shear modes (10 values, mostly too low; 29% in changes between like cases, with 4 of 4 the right way; mark met); 6% for their breathing modes (7 values, mostly too low; 48% in changes between like cases, with 5 of 5 the right way; mark met); 51% for a shear wall's width in WS₂ (Weston et al., arXiv:1911.12664, who don't define it; 1 value, too high; mark missed); 0.3% for hexagonal layers' lattice constants, against their bulk crystals' (11 values, mostly too high; 2.2% in changes between like cases, with 53 of 53 the right way; mark met); 1.6% for the distances between layers' middles, against their bulk crystals' (13 values, mostly too high; 3.4% in changes between like cases, with 67 of 67 the right way; mark met). The marks are our own, and were set beforehand.", "Barriers and binding energies weren't checked against measurements. In an early sample of these bilayers, the bridge's energy differs from the RPA's by 6% (40 cases, and 30% at worst) in r²SCAN+rVV10, and by 77% (40 cases, mostly above, and 124% at worst) in HSE06-D3(BJ). Neither the RPA nor HSE06-D3(BJ) has its own spacings, on which that energy depends steeply.", "The LDA has no long-range dispersion. Its binding energies in an early sample of bilayers differ from r²SCAN+rVV10's by 34% (144 cases, mostly below, and 50% at worst).", "In an early sample, Quantum ESPRESSO differs from VASP by 7% (47 cases, mostly below, and at worst −9.9 against +1.9 mV) in the step, and 11% (56 cases, mostly below, and 18% at worst) in the bridge's energy. Each such percentage is the sum of the differences' sizes over the sum of the values'. A later case can differ by more than the sample's worst.", "A Janus layer's own step differs between the codes through Quantum ESPRESSO's potentials, which were made for PBE. In one MoSSe layer its step is 11% under VASP's with PseudoDojo's and 5% over with SG15's, while harder potentials move VASP's by under 2%.", "Band edges and gaps weren't checked against measurements. These methods' gaps, HSE06's included, are usually under a free layer's quasiparticle gap."], "layers_from_the_bottom": [{"layer": "WSSe (Se–W–S from the bottom)", "structure": "trigonal prismatic (H)", "r²SCAN+rVV10": {"own_lattice_constant_A": 3.237, "strain_percent": 0.0, "size_of_its_own_step_V": 0.716}}, {"layer": "WSSe (S–W–Se from the bottom)", "structure": "trigonal prismatic (H)", "r²SCAN+rVV10": {"own_lattice_constant_A": 3.237, "strain_percent": 0.0, "size_of_its_own_step_V": 0.716}}], "symmetry": "The two hollow stackings are each other's mirror images, with the same energy and opposite dipoles. So only the first is listed, and the bridge and the eclipsed stacking have no vertical dipole.", "lattice_constant_A": {"r²SCAN+rVV10": 3.237, "rev-vdW-DF2": 3.234, "optB86b-vdW": 3.232, "LDA": 3.191}, "stackings": {"first hollow": {"sites": "AbA BcB", "spacing_A": {"r²SCAN+rVV10": 2.762, "rev-vdW-DF2": 2.691, "optB86b-vdW": 2.701, "LDA": 2.598}, "potential's_step_mV": {"r²SCAN+rVV10": -119.3, "rev-vdW-DF2": -127.4, "optB86b-vdW": -124.2, "LDA": -153.7, "HSE06-D3(BJ)": -112.1}, "upward_force_left_on_the_upper_layer_eV_per_A_per_cell": {"HSE06-D3(BJ)": -0.199}, "electrons_moved_up_1e12_per_cm2": {"r²SCAN+rVV10": [4.35]}, "rise_of_the_mean_potential_at_the_atoms_between_the_layers_mV": {"r²SCAN+rVV10": -118.1, "rev-vdW-DF2": -126.4, "rev-vdW-DF2 with spin–orbit coupling": -125.4, "optB86b-vdW": -123.1, "LDA": -152.4, "HSE06": -111.5}, "shear_mode_of_rigid_layers_per_cm": {"r²SCAN+rVV10": 24.2, "rev-vdW-DF2": 25.3, "optB86b-vdW": 25.0, "LDA": 27.6}, "breathing_mode_of_rigid_layers_per_cm": {"r²SCAN+rVV10": 43.8, "rev-vdW-DF2": 44.6, "optB86b-vdW": 44.1, "LDA": 46.3}, "gap_eV": {"r²SCAN+rVV10": 0.9, "rev-vdW-DF2": 0.824, "rev-vdW-DF2 with spin–orbit coupling": 0.692, "optB86b-vdW": 0.847, "LDA": 0.677, "HSE06": 1.277}, "valence_and_conduction_edges_against_the_vacuum_above_eV": {"r²SCAN+rVV10": [-4.534, -3.634], "rev-vdW-DF2": [-4.535, -3.711], "rev-vdW-DF2 with spin–orbit coupling": [-4.526, -3.834], "optB86b-vdW": [-4.497, -3.65], "LDA": [-4.443, -3.766], "HSE06": [-4.705, -3.428]}, "their_places": {"r²SCAN+rVV10": ["Γ, with 46% and 54% on the layers from the bottom", "K, with 100% and 0% on the layers from the bottom"], "rev-vdW-DF2 with spin–orbit coupling": ["Γ, with 46% and 54% on the layers from the bottom", "0.55 of the way from Γ to K, with 71% and 29% on the layers from the bottom"], "HSE06": ["Γ, with 46% and 54% on the layers from the bottom", "K, with 100% and 0% on the layers from the bottom"]}, "splitting_of_the_top_two_filled_levels_at_K_meV": {"r²SCAN+rVV10": 130.0, "rev-vdW-DF2": 140.0, "rev-vdW-DF2 with spin–orbit coupling": 140.0, "optB86b-vdW": 136.0, "LDA": 172.0, "HSE06": 123.0}}, "bridge": {"sites": "midway between the hollows", "energy_over_the_first_hollow_meV_per_cell": {"r²SCAN+rVV10": 37.09, "LDA": 45.6, "HSE06-D3(BJ)": 51.06}, "spacing_A": {"r²SCAN+rVV10": 2.854, "LDA": 2.706}, "upward_force_left_on_the_upper_layer_eV_per_A_per_cell": {"HSE06-D3(BJ)": -0.185}}, "eclipsed": {"sites": "AbA AbA", "energy_over_the_first_hollow_meV_per_cell": {"r²SCAN+rVV10": 201.57, "rev-vdW-DF2": 208.86, "optB86b-vdW": 204.28, "LDA": 218.68, "HSE06-D3(BJ)": 268.88}, "spacing_A": {"r²SCAN+rVV10": 3.321, "rev-vdW-DF2": 3.271, "optB86b-vdW": 3.275, "LDA": 3.24}, "upward_force_left_on_the_upper_layer_eV_per_A_per_cell": {"HSE06-D3(BJ)": -0.153}}}, "sliding_between_the_hollows": {"change_in_the_step_from_the_first_to_the_second_mV": {"r²SCAN+rVV10": 238.6, "rev-vdW-DF2": 254.7, "optB86b-vdW": 248.3, "LDA": 307.5, "HSE06-D3(BJ)": 224.2}, "half_the_change_in_polarisation_pC_per_m": {"r²SCAN+rVV10": 1.056, "rev-vdW-DF2": 1.128, "optB86b-vdW": 1.099, "LDA": 1.361, "HSE06-D3(BJ)": 0.993}, "methods_agree_on_that_change's_sign": "yes", "barrier_from_the_lower_hollow_meV_per_cell": {"r²SCAN+rVV10": 37.09, "LDA": 45.6}, "barrier_from_the_lower_hollow_meV_per_A2": {"r²SCAN+rVV10": 4.088, "LDA": 5.172}, "largest_shear_stress_out_of_the_lower_hollow_MPa": {"r²SCAN+rVV10": 1094.0, "rev-vdW-DF2": 1197.0, "optB86b-vdW": 1169.0, "LDA": 1414.0}}, "lone_wall_between_opposite_domains": {"model": "These are worked out from each method's sliding curve and the layer's stiffness, by the continuum Frenkel–Kontorova model of two flat sheets that share the strain, and not from a cell with a wall in it. A shear wall runs along the slip, and a tensile one across it. The width is the slip over its steepest gradient.", "layer's_C11_and_C12_N_per_m": {"r²SCAN+rVV10": [145.4, 30.0], "rev-vdW-DF2": [137.3, 26.4], "optB86b-vdW": [138.3, 26.7], "LDA": [145.8, 27.4]}, "shear_wall's_energy_eV_per_nm": {"r²SCAN+rVV10": 1.504, "rev-vdW-DF2": 1.54, "optB86b-vdW": 1.525, "LDA": 1.695}, "shear_wall's_width_nm": {"r²SCAN+rVV10": 2.77, "rev-vdW-DF2": 2.6, "optB86b-vdW": 2.64, "LDA": 2.46}, "tensile_wall's_energy_eV_per_nm": {"r²SCAN+rVV10": 2.387, "rev-vdW-DF2": 2.423, "optB86b-vdW": 2.4, "LDA": 2.66}, "tensile_wall's_width_nm": {"r²SCAN+rVV10": 4.4, "rev-vdW-DF2": 4.09, "optB86b-vdW": 4.16, "LDA": 3.86}}, "r²SCAN+rVV10_along_the_long_diagonal": {"shift_from_the_eclipsed_stacking_A": [0.0, 0.934, 1.869, 2.336, 2.803], "energy_meV_per_cell": [201.57, 120.1, 0.0, 20.76, 37.09], "spacing_A": [3.321, 3.077, 2.762, 2.814, 2.854], "potential's_step_mV": [0.0, -23.8, -119.3, -79.2, 0.0]}, "r²SCAN+rVV10_structure_in_the_first_hollow": {"cell_A": [[2.803, -1.6183, 0.0], [2.803, 1.6183, 0.0], [0.0, 0.0, 24.0]], "fractional_positions": {"Se": "0.0000 0.0000 0.3087; 0.3333 0.3333 0.6913", "W": "0.3333 0.3333 0.3790; 0.6667 0.6667 0.6209", "S": "0.0000 0.0000 0.4425; 0.3333 0.3333 0.5576"}}, "run_times": ["r²SCAN+rVV10 relaxation in VASP, 7 runs (3 to 6 atoms): 49 to 267 s each on 8 vCPUs (AMD EPYC, Intel Xeon).", "r²SCAN+rVV10 relaxation in VASP, 4 runs (6 atoms): 402 to 579 s each on 16 vCPUs (AMD EPYC).", "r²SCAN+rVV10 single point and bands in VASP (6 atoms): 172 s on 16 vCPUs (AMD EPYC).", "r²SCAN+rVV10 single points in VASP (6 atoms): 409 s on 8 vCPUs (Intel Xeon).", "rev-vdW-DF2 relaxation in VASP, 9 runs (3 to 6 atoms): 37 to 253 s each on 8 vCPUs (AMD EPYC).", "rev-vdW-DF2 single point and bands in VASP (6 atoms): 92 s on 8 vCPUs (AMD EPYC).", "rev-vdW-DF2 single point and bands with spin–orbit coupling in VASP (6 atoms): 347 s on 16 vCPUs (AMD EPYC).", "rev-vdW-DF2 single points in VASP (6 atoms): 194 s on 8 vCPUs (Intel Xeon).", "optB86b-vdW relaxation in VASP, 9 runs (3 to 6 atoms): 33 to 383 s each on 8 vCPUs (AMD EPYC, Intel Xeon).", "optB86b-vdW single point and bands in VASP (6 atoms): 73 s on 8 vCPUs (Intel Xeon).", "optB86b-vdW single points in VASP (6 atoms): 162 s on 8 vCPUs (Intel Xeon).", "LDA relaxation in VASP, 9 runs (3 to 6 atoms): 24 to 353 s each on 8 vCPUs (AMD EPYC).", "LDA single point and bands in VASP (6 atoms): 108 s on 8 vCPUs (AMD EPYC).", "LDA single points in VASP (6 atoms): 173 s on 8 vCPUs (Intel Xeon).", "HSE06-D3(BJ) single point in VASP, 3 runs (6 atoms): 383 to 843 s each on 32 vCPUs (AMD EPYC, Intel Xeon).", "r²SCAN+rVV10 single points with spin in VASP (6 atoms): 341 s on 8 vCPUs (Intel Xeon).", "r²SCAN+rVV10 single points of the layers, together and alone, in VASP (6 atoms): 214 s on 8 vCPUs (AMD EPYC)."]}